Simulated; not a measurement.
{"property": "capture of carriers at a defect's level", "host": "bixbyite In₂O₃", "formula": "In2O3", "space_group": "Ia-3", "defect": "Mo on a site of In next to a vacancy of In", "symbol": "Mo_In–v_In", "level": "(+1/0)", "lies_on": "site 1 of In's 2 kinds (6 O at a mean 2.18 Å in the crystal) and site 2 of In's 2 kinds (6 O at a mean 2.19 Å in the crystal)", "series": ["Capture at the levels of Mo_In–v_In in bixbyite In₂O₃", "Capture at the (+1/0) level of Mo_In in bixbyite In₂O₃, alone and with a neighbouring defect", "Capture at the (+1/0) level of v_In in bixbyite In₂O₃, alone and with a neighbouring defect"], "method": "Every value is calculated by DFT, and not measured, in our plane-wave PAW DFT code. Each is under its method's name: the screened hybrid HSE06; DD-r²SCAN, which is r²SCAN with a share of 1/ε∞ = 0.232 of unscreened exact exchange; the middle-range hybrid HISS; or plain r²SCAN, whose gap is too narrow. The cell has 160 sites, on r²SCAN's lattice, with one mean-value k-point and smooth cutoffs centred on 510 eV (HSE06 and HISS) and 540 eV (DD-r²SCAN and r²SCAN). Each charge's start came from a search of many sites, shapes and spins in r²SCAN and HSE06, on an earlier build. HSE06 relaxed those starts. To find two states that a downhill path joins, one charge's structure is then given the other charge and relaxed. Each method relaxed both states at those spins, and followed each along the line through the minima, with closed shells kept unpolarised. Lower electronic states were searched for at both minima's structures, and not at the other points. The points take a looser SCF tolerance than the default, which moved a test's energy by under 0.2 meV. Where the carrier leaves its orbital on the defect, the difference of the two curves is extended as a straight line. Levels have Kumagai and Oba's correction (Phys. Rev. B 89, 195205), and count from that method's own band edges. The ions beyond the cell are added, as a second vibration that a point charge displaces, to the relaxation energies, Huang–Rhys factors, light, barriers and cross-sections. Cross-sections follow Alkauskas, Yan and Van de Walle (Phys. Rev. B 90, 075202), on each method's anharmonic curves. All take HSE06's electron–phonon coupling with the bands within 26 meV of the edge, uncorrected for the cell's charge, and a point charge's Sommerfeld factor at HSE06's harmonic mean mass. That analysis is by our own code. There is no spin–orbit coupling, dispersion term, vibrational entropy or narrowing of the gap by vibrations.", "lab_check": {"result": "This kind missed most of the marks that were set before it was compared with measurements. Only its levels passed. The figures are HSE06's, mostly for Si, Ge and GaN, and no gate oxide or silicon nitride was checked.", "levels": "Passed in HSE06 and DD-r²SCAN, and missed in the other two. 55 of 57 were found, and missed by 0.13 eV on average (10% of the gap), and by up to 0.67. DD-r²SCAN's missed by 0.13, HISS's by 0.18 and r²SCAN's by 0.28. Differences within a host missed by 0.14 eV, which is 90% of their mean size, though those over 0.2 eV had the right sign in 93% of pairs. The only three in oxides (Ga₂O₃ and ZnO) were all about 0.4 eV too shallow (34 to 71% of their depth). HSE06's gaps of GaN and AlN are 8% too narrow, and the other hybrids' 5 to 16% too wide. Oxides' gaps may be further off.", "relaxation_energies": "Missed. 20 were too large by 0.17 eV on average (53% of the measured mean), as an offset and not a factor, and the other hybrids' were larger still. In GaN about 0.07 eV of that comes from how the measured ones are defined. Changes within a host were good to 28%, and those over 0.1 eV had the right sign in 96% of pairs. Ten phonon energies were 37% too low, largely as they leave out the ions beyond the cell.", "light": "Missed. All 16 energies were too low, by 0.45 eV on average (17%; DD-r²SCAN's missed by 12% and HISS's by 11%) and by up to 1.3 in ZnO, though changes over 0.2 eV within a host all had the right sign. Ten widths in GaN were within 11% on average, but their order was unreliable.", "cross_sections": "Missed badly. 30 of 44 got a value. The 16 that release under three times their relaxation energy were off by a median factor of 10, and by up to 10⁵. The other 14 were off by a median factor of about 6,000, and by up to 10¹⁰ or more, nearly all too low, as were all 7 at attractive centres.", "barriers": "Missed. The cross-sections' own had a value for only 11, which missed by 0.02 eV on average, or as much as their size. Of the 16 classical barriers on the curves, 8 were under 0.1 eV, and the rest were 0.12 to 2.3 eV. So a high barrier or a small cross-section here doesn't show that the real capture is slow."}, "known_error": "A random sample, of 69 levels of 25 defects, was repeated in HSE06 in a cell about twice as large, at one k-point. In gaps over 2 eV the levels moved by 0.3% of the gap on average, the relaxation energies by 1.5% of their mean and the barriers by 5% of theirs. In narrower gaps those were 1.3%, 7% and 27%, the last mostly in a few cases. Cross-sections typically moved under twofold, but at worst by over 10⁵ (in Ge). By the later, fuller set of those repeats, about one in nine distances between the minima, and one in seven Huang–Rhys factors, moved by 10% or more. Searching 26 crossings in all coordinates changed their barriers by about 20% of their mean, and lowered 5 by over 0.1 eV. In a small cell, VASP's HSE06 repeated 172 sums of the two relaxation energies to 0.3% of their mean in the wider gaps, and to 0.5% in the narrower. In one more it ended in another electronic state, and was 55% higher. A barrier that rests on an extended curve is rough. Searching 61 defects again, with three times the random moves, found a lower state at 7 of their 183 stable charges (4%).", "definitions": "Q is the mass-weighted distance along the straight line from the higher charge's minimum (x = 0) to the lower's (x = 1). A charge's relaxation energy is its energy at the other's structure above its own minimum. Its phonon energy is from the cell's curvature along Q about that minimum, and its Huang–Rhys factor counts the phonons in its relaxation. A barrier on the curves is the least classical energy at which the two states meet, with the carrier at its band's edge. Tunnelling or a crossing off the line can make a real activation energy far lower, and a repulsive centre's field adds to it. Marcus's is (released − λ)²/4λ, for the mean relaxation energy λ, where the two are within twofold. A capture is inverted if it releases more than the final charge's relaxation energy. Light's energies are vertical ones, between the level and that band's edge. They're given where they lie in the gap and both charges keep the carrier on the defect, and don't show that it glows. A width is at half height, for a Gaussian. It takes one vibration along the line for all those in the cell, and so is narrower than they would give wherever soft and stiff ones both take part. A cross-section is for direct capture by many phonons alone, into one final structure, and is the coefficient over √(3kT/m), with the density-of-states mass. It leaves out capture through excited or hydrogen-like states, other vibrations, Auger capture and light, so a real one can be far larger. The carrier is taken to be in its band, though many oxides trap holes by themselves. A host's atom between the sites, with an empty site beside it, has sometimes just swung aside by about 1 Å, with its bonds whole. A small v is a vacancy.", "notes_with_values_in_HSE06_unless_they_name_another_method": ["In this host HSE06 traps a hole with no defect, about 0.12 eV from its band's edge. So a defect binds one only by as much as its level is deeper than that.", "Some of these results are doubtful; see the notes after them."], "band_gap_eV": {"HSE06": 2.6, "DD-r²SCAN": 3.52, "HISS": 3.55, "r²SCAN": 1.67}, "level_above_valence_band_eV": {"HSE06": 1.04, "DD-r²SCAN": 1.61, "HISS": 1.57, "r²SCAN": 0.39}, "distance_between_the_minima_u½Å": {"HSE06": 2.94, "DD-r²SCAN": 3.01, "HISS": 3.1, "r²SCAN": 2.48}, "longest_move_of_an_atom_Å": {"HSE06": 0.17, "DD-r²SCAN": 0.17, "HISS": 0.18, "r²SCAN": 0.16}, "part_of_each_relaxation_energy_from_ions_beyond_the_cell_eV": 0.22, "states": [{"charge": 1, "net_spin_μB": 1, "structure_in_HSE06": "One Mo lies on a 6-fold site of In, with 6 O at 1.75 to 2.20 Å. A 6-fold site of In is empty, 3.38 Å from the Mo.", "relaxation_energy_eV": {"HSE06": 0.94, "DD-r²SCAN": 1.12, "HISS": 1.25, "r²SCAN": 0.48}, "phonon_energy_meV": {"HSE06": 27, "DD-r²SCAN": 28, "HISS": 29, "r²SCAN": 23}, "Huang_Rhys_factor": {"HSE06": 29.0, "DD-r²SCAN": 35.0, "HISS": 39.0, "r²SCAN": 14.0}}, {"charge": 0, "net_spin_μB": 0, "structure_in_HSE06": "One Mo lies on a 6-fold site of In, with 6 O at 1.75 to 2.20 Å. A 6-fold site of In is empty, 3.39 Å from the Mo.", "relaxation_energy_eV": {"HSE06": 1.15, "DD-r²SCAN": 1.23, "HISS": 1.33, "r²SCAN": 0.85}, "phonon_energy_meV": {"HSE06": 32, "DD-r²SCAN": 32, "HISS": 33, "r²SCAN": 30}, "Huang_Rhys_factor": {"HSE06": 32.0, "DD-r²SCAN": 34.0, "HISS": 37.0, "r²SCAN": 24.0}}], "electron_capture": {"reaction": "Mo_In–v_In(+1) + e⁻ → Mo_In–v_In(0)", "centre": "attractive", "energy_released_eV": {"HSE06": 1.57, "DD-r²SCAN": 1.91, "HISS": 1.98, "r²SCAN": 1.28}, "barrier_on_the_curves_eV": {"HSE06": 0.04, "DD-r²SCAN": 0.09, "HISS": 0.08, "r²SCAN": 0.04}, "Marcus's_barrier_eV": {"HSE06": 0.06, "DD-r²SCAN": 0.11, "HISS": 0.09, "r²SCAN": 0.14}, "emitted_light_eV": {"HSE06": 0.41, "DD-r²SCAN": 0.68, "HISS": 0.65, "r²SCAN": 0.43}, "its_width_at_0_K_eV": {"DD-r²SCAN": 0.5, "HISS": 0.52}, "absorbed_light_that_frees_the_carrier_eV": {"HSE06": 2.51, "DD-r²SCAN": 3.03, "HISS": 3.23}, "doubts_on_the_cross_section": "In HSE06 the curves cross close to the minimum at which the coupling was taken, where a coupling that is linear in the move vanishes, so the cross-section may be off tenfold or more, mostly by being too small. An attractive centre often captures much faster through its hydrogen-like states.", "direct_multiphonon_cross_section_at_300_K_cm²": {"HSE06": 8.8e-15, "DD-r²SCAN": 3.3e-15, "HISS": 4e-15, "r²SCAN": 9.7e-15}, "its_range_among_the_hybrids_in_decades": 0.4, "in_HSE06": {"coupling_eV_per_u½Å": 0.1, "coupling_taken_at": "Mo_In–v_In(+1)", "Sommerfeld_factor_at_300_K": 7.3, "coefficient_at_300_K_cm³_per_s": 2.2e-07, "cross_section_cm²": {"150 K": 1e-14, "450 K": 7.8e-15}, "its_activation_energy_near_300_K_eV": -0.01}}, "hole_capture": {"reaction": "Mo_In–v_In(0) + h⁺ → Mo_In–v_In(+1)", "centre": "neutral", "energy_released_eV": {"HSE06": 1.04, "DD-r²SCAN": 1.61, "HISS": 1.57, "r²SCAN": 0.39}, "barrier_rests_on_an_extended_curve_in": "HSE06, DD-r²SCAN and HISS", "barrier_on_the_curves_eV": {"HSE06": 0.0, "DD-r²SCAN": 0.07, "HISS": 0.02, "r²SCAN": 0.01}, "Marcus's_barrier_eV": {"HSE06": 0.0, "DD-r²SCAN": 0.04, "HISS": 0.02, "r²SCAN": 0.03}, "emitted_light_eV": {"HSE06": 0.1, "DD-r²SCAN": 0.49, "HISS": 0.32}, "absorbed_light_that_frees_the_carrier_eV": {"HSE06": 2.19, "DD-r²SCAN": 2.84, "HISS": 2.89, "r²SCAN": 1.24}, "direct_multiphonon_cross_section_at_300_K_cm²": {"HSE06": 7e-15, "DD-r²SCAN": 1.2e-15, "HISS": 3.8e-15, "r²SCAN": 6.7e-15}, "its_range_among_the_hybrids_in_decades": 0.8, "in_HSE06": {"coupling_eV_per_u½Å": 0.011, "coupling_taken_at": "Mo_In–v_In(+1)", "Sommerfeld_factor_at_300_K": 1.0, "coefficient_at_300_K_cm³_per_s": 3.7e-08, "cross_section_cm²": {"150 K": 1.1e-14, "450 K": 5e-15}, "its_activation_energy_near_300_K_eV": -0.02}}, "agreement_between_methods": {"the_level_lies": {"in the gap's lower half": "HSE06, DD-r²SCAN, HISS and r²SCAN"}, "the_lower_barrier_on_the_curves_is": {"neither, within 0.05 eV or both too high": "HSE06, DD-r²SCAN and r²SCAN", "the hole's": "HISS"}, "the_electron's_capture_is": {"inverted": "HSE06, DD-r²SCAN, HISS and r²SCAN"}, "the_hole's_capture_is": {"inverted": "HSE06, DD-r²SCAN and HISS", "not inverted": "r²SCAN"}, "range_of_λ_among_the_hybrids_as_percent_of_its_mean": 20}, "atoms_in_HSE06": {"orbital_that_takes_the_carrier": "By Löwdin's projections at x = 0.5 and one k-point, which can make like atoms differ, it has 75% on O8 (mostly p) and 7% on O12 (mostly p), and 3% on the half of the atoms that is furthest from the defect.", "bonds_and_near_distances_that_change_most_Å_from_+1_to_0": ["In1–O8 2.298 → 2.115", "In2–O8 2.219 → 2.080", "In3–O8 2.160 → 2.035", "O7–O8 3.651 → 3.774", "O10–O8 3.017 → 3.126", "In2–O13 2.189 → 2.283", "In4–O12 2.220 → 2.135", "O1–O8 4.897 → 4.976", "O11–In5 2.200 → 2.132"], "shortest_distances_between_a_vacancy's_neighbours_Å": ["O–O 2.70 → 2.70 (2.83 in the perfect crystal)", "O–O 3.02 → 3.13 (2.83 in the perfect crystal)", "O–O 3.07 → 3.09 (2.83 in the perfect crystal)", "O–O 3.08 → 3.10 (2.83 in the perfect crystal)", "O–O 3.16 → 3.19 (2.83 in the perfect crystal)", "O–O 3.25 → 3.28 (2.83 in the perfect crystal)"], "columns": "atom | place at x = 0, in Å from the defect's middle | move to x = 1, in Å | moments at x = 0 and 1, in μB | Bader charges likewise", "nearest_atoms": ["Mo1 | 1.13 -0.04 -1.25 | 0.01 0.01 0.00 | 0.00 0.00 | 2.90 2.90", "O1 | 0.70 1.17 -0.07 | 0.01 0.01 0.00 | 0.00 0.00 | -1.02 -1.02", "O2 | 2.63 -0.74 -0.39 | 0.01 0.01 -0.01 | 0.00 0.00 | -1.18 -1.18", "O3 | 0.23 -1.47 -0.34 | 0.01 0.01 0.00 | 0.00 0.00 | -1.18 -1.18", "O4 | 2.46 0.80 -2.37 | 0.00 0.01 -0.01 | 0.00 0.00 | -1.23 -1.23", "O5 | 0.44 -1.10 -2.77 | 0.01 0.00 0.00 | 0.00 0.00 | -1.24 -1.25", "O6 | -0.10 1.37 -2.41 | 0.01 0.01 0.00 | 0.00 0.00 | -1.28 -1.28", "O7 | -2.55 1.14 -0.29 | -0.01 0.03 -0.03 | 0.00 0.00 | -1.27 -1.28", "O8 | -2.72 -1.35 2.37 | 0.00 -0.07 0.05 | 0.84 0.00 | -0.76 -1.29", "O9 | 0.31 -1.09 2.79 | 0.01 -0.03 0.03 | 0.00 0.00 | -1.27 -1.28", "O10 | -2.29 1.61 2.74 | 0.00 0.04 -0.01 | 0.02 0.00 | -1.28 -1.29", "In1 | -1.06 -2.48 3.50 | -0.12 0.02 -0.06 | 0.01 0.00 | 1.98 1.98", "In2 | -3.35 0.17 3.85 | 0.06 -0.10 -0.11 | 0.01 0.00 | 1.98 1.98", "In3 | -3.72 -2.88 1.21 | 0.04 0.06 0.07 | 0.01 0.00 | 1.98 1.97", "O11 | -2.11 -1.36 4.97 | 0.04 0.00 0.09 | 0.04 0.00 | -1.30 -1.31", "O12 | -2.48 -3.98 2.69 | 0.00 -0.17 -0.03 | 0.06 0.00 | -1.29 -1.31", "O13 | -2.56 1.39 5.49 | -0.01 0.00 -0.03 | 0.00 0.00 | -1.31 -1.32", "In4 | -1.14 -5.03 1.27 | -0.01 -0.03 -0.01 | 0.00 0.00 | 1.98 1.98", "In5 | -1.12 0.04 6.35 | -0.01 0.01 0.01 | 0.00 0.00 | 1.98 1.98"]}, "curves_in_HSE06": {"columns": "x | Q in u½Å | the cell's energy in eV above its own minimum, of Mo_In–v_In(+1) | of Mo_In–v_In(0). Brackets mark a point that the curve leaves out, as one charge's electrons are changing their state there or before it, and a dash one that wasn't obtained.", "points": ["-1.91 | -5.62 | 2.587 | (5.714)", "-1.38 | -4.06 | 1.388 | (4.230)", "-0.89 | -2.61 | 0.591 | 2.920", "-0.42 | -1.24 | 0.137 | 1.783", "0.00 | 0.00 | 0.000 | 0.931", "0.25 | 0.74 | 0.049 | 0.540", "0.50 | 1.47 | 0.196 | 0.247", "0.75 | 2.21 | 0.433 | 0.064", "1.00 | 2.94 | (0.720) | 0.000", "1.37 | 4.04 | (0.974) | 0.153", "1.73 | 5.10 | – | 0.617", "2.09 | 6.15 | – | 1.418", "2.44 | 7.20 | – | 2.622"]}, "host_crystal": {"primitive_cell_Å": ["5.0785 5.0785 5.0785", "5.0785 -5.0785 -5.0785", "-5.0785 5.0785 -5.0785"], "supercell_matrix": [[-1, 1, 0], [-1, -1, -2], [-1, -2, -1]], "nearest_image_Å": 14.4, "means_over_directions_in_r²SCAN": {"optical_permittivity": 4.31, "static_permittivity": 10.5, "mean_longitudinal_optical_phonon_meV": 70}, "masses_of_one_band_and_valley_in_HSE06": {"electron": {"density_of_states": 0.22, "harmonic_mean": 0.22}, "hole": {"density_of_states": 5.0, "harmonic_mean": 4.4}}}, "notes_on_the_results": {"notes_with_values_in_HSE06_unless_they_name_another_method": ["Mo_In–v_In(+1) is never the lowest charge (a negative U), by at least 0.17 eV: +3 and 0 are equal at 1.21 eV from the valence band's edge, though their lowest states and its own aren't all on one kind of site.", "In HSE06 the carrier changes its orbital on the defect between the minima. The curves keep to one orbital, so barriers beyond that change are less sure."]}, "run_times": ["HSE06 relaxation and search for lower electronic states in our DFT code, 3 runs (159 atoms): 25 to 38 s each on one H100.", "HSE06 in our DFT code: both charges' relaxations, the points of both curves, and the searches for lower electronic states (159 atoms): 239 s on one H100.", "HSE06 relaxation of the perfect supercell, and band edges in the primitive cell, in our DFT code (160 atoms): 18 s on one H200.", "HSE06 electron–phonon couplings with the band edges in our DFT code (159 atoms): 243 s on one H100.", "DD-r²SCAN in our DFT code: both charges' relaxations, the points of both curves, and the searches for lower electronic states (159 atoms): 336 s on one H100.", "DD-r²SCAN relaxation of the perfect supercell, and band edges in the primitive cell, in our DFT code (160 atoms): 17 s on one H100.", "HISS in our DFT code: both charges' relaxations, the points of both curves, and the searches for lower electronic states (159 atoms): 287 s on one H100.", "HISS relaxation of the perfect supercell, and band edges in the primitive cell, in our DFT code (160 atoms): 38 s on one H200.", "r²SCAN in our DFT code: both charges' relaxations, the points of both curves, and the searches for lower electronic states (159 atoms): 1,146 s on 32 vCPUs (AMD EPYC 9755).", "r²SCAN relaxation of the perfect supercell, and band edges in the primitive cell, in our DFT code (160 atoms): 28 s on 32 vCPUs (AMD EPYC)."]}